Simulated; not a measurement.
{"material": "amorphous Si₀.₆Sn₀.₄O₂ on GaN", "family": "amorphous insulators on GaN and silicon carbide", "design": {"channel": "GaN", "host": "Si", "guest": "Sn", "share": 0.4, "nitrogen": 0}, "what": "one cell of amorphous Si₀.₆Sn₀.₄O₂", "formula": "Sn15O76Si23", "method": "Quenched from the melt with the learned potential PET-MAD, which also gave the vibrations, and relaxed with its cell in r²SCAN (our DFT code). The gap with vibrations is from one snapshot, so its difference from the gap at rest is noisy. A gap is at Γ. It passes over one filled level for every 20 anions, and up to as many empty ones that are spread over fewer than ten atoms. The optical permittivity is from r²SCAN in VASP.", "check_against_measurements": {"summary": "Barriers for holes were compared with 18 photoemission values from three groups, mostly of simple oxides on GaN. A change of insulator within one group's values was 0.63 eV off, against 1.03 eV for predicting no change, but among the metal oxides alone it was hardly better than predicting no change. Barriers for electrons failed the same check (1.6 eV off, no better than no change), and oxynitrides, the interface's own dipole and the other properties are unchecked.", "properties": {"barrier for holes": {"bar": "missed, with an error in a change of 0.63 eV, where 0.5 was allowed and predicting no change gives 1.03", "least_change_taken_as_resolved": "0.65 eV"}}, "failed": {"barrier for electrons": "an error in a change of 1.63 eV, against a bar of 0.50 and 1.60 for predicting no change"}}, "known_limit": "Against 12 measured cases on GaN and SiC, ten of this method's conduction edges were within about 0.8 eV, as often high as low. MgO's was about 3 eV too low, and that of an oxide of Al and Ti 1.5 eV too high. So a change in the barrier for electrons between insulators was no better than predicting none.", "caveats": ["By our own rule, a cell is partly crystallised if its cations' strongest Bragg peak is over half a perfect crystal's. Glassy ones have 0.15 to 0.4 of it, and some lie between.", "The hybrid's gaps of these glasses can miss those of real films by about 2 eV either way. Silica's is 9.9 eV against a measured 8.9 (Afanas'ev and Stesmans, 2000), and MgO's barriers on GaN are 2.3 eV for holes and 0.1 for electrons, against a measured 1.2 and 2.8 (Supardan and colleagues, 2019)."], "quench_ps": 14.4, "partly_crystallised": false, "density_g_cm3": 3.727, "optical_permittivity_zz": 2.715, "gap_ev": {"r2scan": 2.745, "hse06": 3.884, "dielectric_dependent_pbe0": 5.851, "dielectric_dependent_pbe0_with_vibrations": 5.706}, "cations": {"Si": {"anions_around": 4.0, "median_bond_angstrom": 1.618}, "Sn": {"anions_around": 5.067, "median_bond_angstrom": 1.989}}, "largest_force_left_ev_angstrom": 0.051, "structure_from_learned_potential": {"lattice_angstrom": [[11.798, 0.0, 0.0], [0.0, 11.798, 0.0], [0.0, 0.0, 11.798]], "sites_fractional": [["Si", 0.7894, 0.5748, 0.4632], ["O", 0.4668, 0.5498, 0.8434], ["O", 0.0362, 0.3304, 0.099], ["O", 0.4381, 0.5272, 0.4921], ["O", 0.2343, 0.7718, 0.6235], ["O", 0.0656, 0.8681, 0.1462], ["Si", 0.082, 0.2412, 0.19], ["Si", 0.6637, 0.3587, 0.2652], ["O", 0.3137, 0.055, 0.1958], ["Sn", 0.8241, 0.2184, 0.6351], ["O", 0.9544, 0.3644, 0.8748], ["O", 0.99, 0.1962, 0.2873], ["Sn", 0.0395, 0.0906, 0.4381], ["O", 0.439, 0.7124, 0.6974], ["O", 0.1538, 0.2043, 0.4721], ["O", 0.466, 0.9595, 0.0062], ["O", 0.8571, 0.751, 0.7488], ["Sn", 0.359, 0.838, 0.9747], ["O", 0.8623, 0.4594, 0.4897], ["O", 0.0145, 0.7697, 0.597], ["Si", 0.7008, 0.6456, 0.056], ["Si", 0.8283, 0.4083, 0.842], ["O", 0.7847, 0.426, 0.2684], ["O", 0.5579, 0.0555, 0.8278], ["Si", 0.6188, 0.4065, 0.0095], ["Si", 0.1567, 0.6601, 0.9234], ["O", 0.1357, 0.1395, 0.1113], ["O", 0.8588, 0.8243, 0.2107], ["O", 0.1866, 0.6091, 0.7981], ["O", 0.6315, 0.3534, 0.1338], ["O", 0.6882, 0.2422, 0.3315], ["O", 0.786, 0.121, 0.9321], ["O", 0.1599, 0.6409, 0.4789], ["O", 0.5584, 0.4233, 0.3254], ["Sn", 0.0894, 0.5858, 0.3361], ["Sn", 0.0897, 0.4032, 0.9599], ["O", 0.4907, 0.3283, 0.5648], ["O", 0.2308, 0.5712, 0.2509], ["O", 0.7522, 0.9256, 0.829], ["Si", 0.1797, 0.3197, 0.4069], ["Si", 0.3853, 0.4135, 0.5487], ["O", 0.7901, 0.3568, 0.7232], ["Sn", 0.6944, 0.8597, 0.2284], ["O", 0.8734, 0.0892, 0.7249], ["O", 0.7515, 0.9882, 0.3579], ["O", 0.6774, 0.7968, 0.3901], ["Sn", 0.4062, 0.944, 0.272], ["Si", 0.537, 0.5376, 0.398], ["O", 0.3139, 0.8634, 0.8123], ["O", 0.9808, 0.978, 0.3245], ["Si", 0.4723, 0.0004, 0.537], ["Si", 0.8757, 0.7725, 0.6148], ["Sn", 0.8165, 0.1383, 0.3158], ["Sn", 0.4887, 0.1648, 0.9326], ["O", 0.2956, 0.3711, 0.4528], ["Si", 0.7736, 0.667, 0.8184], ["O", 0.324, 0.4373, 0.6686], ["O", 0.6593, 0.1962, 0.6253], ["Sn", 0.1606, 0.82, 0.4694], ["Si", 0.7106, 0.9059, 0.4649], ["Si", 0.981, 0.861, 0.2537], ["O", 0.6368, 0.7332, 0.1355], ["Si", 0.2587, 0.0848, 0.0763], ["O", 0.0913, 0.5641, 0.9952], ["O", 0.4557, 0.1141, 0.6092], ["O", 0.0482, 0.7646, 0.3376], ["O", 0.9626, 0.994, 0.899], ["O", 0.4995, 0.3506, 0.9589], ["O", 0.5632, 0.9587, 0.2381], ["O", 0.3326, 0.1652, 0.9944], ["O", 0.7303, 0.3763, 0.9354], ["O", 0.8372, 0.6223, 0.3428], ["O", 0.6034, 0.1519, 0.0542], ["O", 0.3781, 0.8099, 0.1554], ["O", 0.2427, 0.3717, 0.9042], ["O", 0.7495, 0.7145, 0.9457], ["Sn", 0.3469, 0.6854, 0.2612], ["O", 0.972, 0.2931, 0.5927], ["O", 0.6494, 0.657, 0.7579], ["Sn", 0.1201, 0.6416, 0.6517], ["O", 0.2705, 0.6973, 0.9915], ["O", 0.614, 0.5445, 0.0198], ["O", 0.4726, 0.261, 0.7723], ["O", 0.8156, 0.8807, 0.555], ["O", 0.412, 0.0214, 0.4175], ["O", 0.0272, 0.5065, 0.639], ["O", 0.6555, 0.5587, 0.4627], ["O", 0.4007, 0.9053, 0.6036], ["O", 0.1302, 0.9739, 0.5135], ["O", 0.9889, 0.5199, 0.227], ["O", 0.0745, 0.7684, 0.902], ["O", 0.8104, 0.5871, 0.1153], ["Si", 0.8533, 0.5385, 0.2338], ["Si", 0.5279, 0.2228, 0.6451], ["O", 0.5174, 0.7679, 0.899], ["O", 0.605, 0.9615, 0.5319], ["O", 0.8776, 0.1347, 0.4781], ["O", 0.823, 0.6602, 0.5606], ["Si", 0.3498, 0.8166, 0.6908], ["O", 0.7087, 0.9533, 0.0603], ["Si", 0.8406, 0.0303, 0.8433], ["Si", 0.7264, 0.094, 0.0537], ["Sn", 0.6097, 0.9207, 0.918], ["Si", 0.9812, 0.4186, 0.546], ["O", 0.2977, 0.8166, 0.3619], ["O", 0.4947, 0.637, 0.3126], ["O", 0.8339, 0.546, 0.8313], ["O", 0.8143, 0.1257, 0.1516], ["Si", 0.5184, 0.6665, 0.7988], ["O", 0.224, 0.9659, 0.0038], ["O", 0.0777, 0.4203, 0.4355], ["Sn", 0.3852, 0.4067, 0.8252], ["Sn", 0.0638, 0.9074, 0.9877], ["O", 0.1787, 0.3022, 0.2705]]}, "structure_after_r2scan": {"lattice_angstrom": [[11.473, 0.231, 0.237], [0.231, 12.038, 0.12], [0.237, 0.12, 11.762]], "sites_fractional": [["Si", 0.7784, 0.5887, 0.4516], ["O", 0.4408, 0.5583, 0.8415], ["O", 0.0312, 0.3436, 0.1118], ["O", 0.4271, 0.5321, 0.4925], ["O", 0.2355, 0.7672, 0.6252], ["O", 0.0696, 0.8879, 0.1492], ["Si", 0.0872, 0.2475, 0.1905], ["Si", 0.6732, 0.3593, 0.2695], ["O", 0.2989, 0.0465, 0.2015], ["Sn", 0.8227, 0.2158, 0.6357], ["O", 0.9643, 0.3506, 0.8761], ["O", 0.9965, 0.1922, 0.2869], ["Sn", 0.0471, 0.0944, 0.4335], ["O", 0.4473, 0.7242, 0.6894], ["O", 0.149, 0.2114, 0.4757], ["O", 0.4741, 0.945, 0.0008], ["O", 0.8432, 0.7172, 0.7181], ["Sn", 0.3653, 0.8285, 0.9769], ["O", 0.8497, 0.4733, 0.4864], ["O", 0.0182, 0.7793, 0.6001], ["Si", 0.7017, 0.6411, 0.0457], ["Si", 0.8297, 0.3893, 0.8549], ["O", 0.8042, 0.4047, 0.2411], ["O", 0.5793, 0.0605, 0.8332], ["Si", 0.6156, 0.4101, 0.0222], ["Si", 0.1511, 0.6596, 0.9332], ["O", 0.1426, 0.1557, 0.1014], ["O", 0.863, 0.8234, 0.2201], ["O", 0.1768, 0.6102, 0.8045], ["O", 0.6032, 0.3692, 0.153], ["O", 0.6915, 0.2385, 0.326], ["O", 0.8024, 0.1118, 0.9302], ["O", 0.1641, 0.6407, 0.4817], ["O", 0.597, 0.4351, 0.3593], ["Sn", 0.0899, 0.5943, 0.3421], ["Sn", 0.0881, 0.4043, 0.9655], ["O", 0.4875, 0.335, 0.5653], ["O", 0.2362, 0.5771, 0.2529], ["O", 0.777, 0.9171, 0.8301], ["Si", 0.1775, 0.3233, 0.407], ["Si", 0.3769, 0.4185, 0.5479], ["O", 0.7745, 0.3246, 0.7545], ["Sn", 0.6928, 0.8552, 0.2248], ["O", 0.8818, 0.0839, 0.7145], ["O", 0.7369, 0.9934, 0.3615], ["O", 0.6676, 0.8032, 0.3901], ["Sn", 0.3984, 0.9399, 0.2789], ["Si", 0.5441, 0.5488, 0.4138], ["O", 0.2979, 0.8475, 0.8214], ["O", 0.9715, 0.9818, 0.3325], ["Si", 0.4552, 0.0073, 0.543], ["Si", 0.8756, 0.7704, 0.5952], ["Sn", 0.8207, 0.1282, 0.3167], ["Sn", 0.5081, 0.1755, 0.932], ["O", 0.2927, 0.374, 0.4528], ["Si", 0.7688, 0.6402, 0.8049], ["O", 0.3116, 0.442, 0.6702], ["O", 0.6579, 0.1953, 0.6114], ["Sn", 0.1591, 0.8194, 0.4757], ["Si", 0.6978, 0.9085, 0.465], ["Si", 0.9829, 0.8691, 0.2582], ["O", 0.6443, 0.7358, 0.1246], ["Si", 0.2645, 0.084, 0.0753], ["O", 0.0901, 0.5598, 0.0042], ["O", 0.4453, 0.125, 0.6058], ["O", 0.0549, 0.773, 0.3396], ["O", 0.9903, 0.9955, 0.879], ["O", 0.5078, 0.3551, 0.9549], ["O", 0.5564, 0.9552, 0.2294], ["O", 0.3515, 0.1594, 0.0006], ["O", 0.7422, 0.3727, 0.9667], ["O", 0.7786, 0.6041, 0.3153], ["O", 0.6171, 0.1591, 0.0577], ["O", 0.3776, 0.8079, 0.1567], ["O", 0.2463, 0.3662, 0.9109], ["O", 0.7486, 0.7007, 0.9268], ["Sn", 0.3539, 0.6848, 0.2641], ["O", 0.9579, 0.309, 0.5944], ["O", 0.6428, 0.625, 0.752], ["Sn", 0.1207, 0.6388, 0.654], ["O", 0.2649, 0.6975, 0.9986], ["O", 0.6081, 0.5465, 0.0183], ["O", 0.4735, 0.2627, 0.7716], ["O", 0.8031, 0.88, 0.5546], ["O", 0.4009, 0.0214, 0.4205], ["O", 0.0164, 0.5173, 0.6334], ["O", 0.6441, 0.5904, 0.4961], ["O", 0.3774, 0.9247, 0.621], ["O", 0.1423, 0.9764, 0.5011], ["O", 0.9859, 0.5403, 0.2369], ["O", 0.059, 0.7646, 0.9216], ["O", 0.8156, 0.5768, 0.0969], ["Si", 0.8484, 0.5293, 0.2203], ["Si", 0.5235, 0.2253, 0.6396], ["O", 0.5207, 0.7603, 0.892], ["O", 0.589, 0.958, 0.5412], ["O", 0.8809, 0.139, 0.4791], ["O", 0.8618, 0.6798, 0.498], ["Si", 0.3427, 0.8188, 0.6951], ["O", 0.717, 0.9516, 0.0595], ["Si", 0.8586, 0.0252, 0.8365], ["Si", 0.7392, 0.088, 0.054], ["Sn", 0.6239, 0.917, 0.9156], ["Si", 0.9705, 0.4306, 0.5441], ["O", 0.3059, 0.8119, 0.3703], ["O", 0.506, 0.6346, 0.3122], ["O", 0.8342, 0.5224, 0.8249], ["O", 0.8275, 0.1096, 0.1521], ["Si", 0.5121, 0.6627, 0.7943], ["O", 0.2329, 0.9706, 0.0022], ["O", 0.0729, 0.4268, 0.4336], ["Sn", 0.3844, 0.4095, 0.8228], ["Sn", 0.0746, 0.909, 0.9861], ["O", 0.1831, 0.3034, 0.271]]}, "run_times": ["r²SCAN and HSE06 on the channel's crystal in our DFT code (4 atoms): 11 s on 16 vCPUs (Intel Xeon).", "melt, quench and vibrations of the glass with PET-MAD, 6 runs (114 atoms): 1,793 to 2,736 s each on 4 vCPUs (AMD EPYC).", "r²SCAN relaxation of the glass in our DFT code, 6 runs (114 atoms): 236 to 503 s each on 16 vCPUs (AMD EPYC).", "levels of the glass in our DFT code, once with HSE06 and twice with dielectric-dependent PBE0, 6 runs (114 atoms): 287 to 449 s each on 16 vCPUs (AMD EPYC).", "melt and quench of the insulator on the channel with PET-MAD, 10 runs (297 atoms): 664 to 1,768 s each on 16 vCPUs (AMD EPYC, Intel Xeon).", "r²SCAN relaxation of the stack in our DFT code, 10 runs (387 atoms): 360 to 1,059 s each on 16 vCPUs (AMD EPYC, Intel Xeon)."]}